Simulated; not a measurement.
{"formula": "Ca5Ge3O11", "space_group": "P-1", "property": "point defect", "of": {"defect": "Pm on Ca's site", "site": ["Ca", "2i", 0.2887, 0.7009, 0.0044]}, "method": {"name": "HSE06 supercell at one k-point, with the atoms held where r²SCAN left them after a search in PBEsol, and corrected for its size, with the 4f electrons of Pm held in the core, as many as Pm³⁺ has", "program": "VASP 6.6.1, with our DFT code for the band gap and the permittivities, and pydefect 0.10.1 for the correction", "known_error": "This sort of defect wasn't checked systematically, but donors' levels deeper than 0.1 eV were 0.3 eV from measured ones on average, and anion vacancies' 0.5 eV; any level at which the 4f shell of Pm gains or loses an electron is missing, and so is any charge that needs one."}, "notes": ["This Pm has its usual valence at a charge of +1, so at −1 the last electrons may be trapped on the host's atoms beside it. Only the nearest neighbours are listed, so longer bonds may be left out.", "The remaining notes are on the crystal's structure and ground state.", "The gap in r²SCAN is typically 20 to 30% too narrow, by our tests."], "caution": "Some of these results are doubtful; see the notes after them.", "structure": {"cell": {"a": 6.96, "b": 6.981, "c": 11.019, "alpha": 85.45, "beta": 84.47, "gamma": 77.53}, "sites": [["Ca", "2i", 0.0032, 0.0325, 0.2431], ["Ca", "2i", 0.0747, 0.4506, 0.7536], ["Ca", "2i", 0.2887, 0.7009, 0.0044], ["Ca", "2i", 0.318, 0.6743, 0.4931], ["Ca", "2i", 0.4596, 0.0947, 0.7681], ["Ge", "2i", 0.1939, 0.1828, 0.4636], ["Ge", "2i", 0.2059, 0.2142, 0.0159], ["Ge", "2i", 0.4542, 0.4263, 0.2675], ["O", "2i", 0.0107, 0.6859, 0.8946], ["O", "2i", 0.0251, 0.7118, 0.6051], ["O", "2i", 0.1319, 0.1533, 0.8766], ["O", "2i", 0.1645, 0.1579, 0.621], ["O", "2i", 0.248, 0.5779, 0.2117], ["O", "2i", 0.2834, 0.9664, 0.3873], ["O", "2i", 0.2924, 0.9941, 0.1025], ["O", "2i", 0.3658, 0.3414, 0.4237], ["O", "2i", 0.3742, 0.3612, 0.9633], ["O", "2i", 0.3991, 0.7788, 0.7956], ["O", "2i", 0.4085, 0.4274, 0.6696]], "relaxed_in": "r²SCAN", "starting_structure": "a measured one from the Crystallography Open Database"}, "values": {"host_band_gap_eV": 5.19, "stable_charges": null, "transition_levels": [{"charges": "+1/-1", "above_valence_band_eV": null, "below_conduction_band_eV": null}]}, "ground_state": {"method": "r²SCAN", "program": "our DFT code", "energy_above_hull_meV_per_atom": 10, "magnetic_order": "none"}, "notes_on_the_results": {"notes": ["Charges from +1 to −1 were calculated, in a supercell of 114 atoms whose images lie 10.9 Å apart. There, at one mean-value k-point, away from Γ, VASP relaxed 13 defect structures with PBEsol, and then, with r²SCAN, the best at each charge that the defect held. A relaxation stops, often at its first step in the second functional, once it is predicted to gain under 4 meV more in the first or 8 meV in the second, and that gain is counted. One that runs out of steps may have up to 50 meV left. The size correction (after Kumagai and Oba) uses a static permittivity of 8.8 to 12.8 by axis. Of three sites it is on the one that is lowest at a charge of +1, by 0.38 and 0.49 eV in PBEsol. Its other charges were started only there, and on another site its levels may differ. Of the five sites that Ca has, only three were calculated.", "VASP then ran HSE06 on four of the defect's structures and on the perfect cell, with the atoms held. Those are the states that were stable in r²SCAN or might become so, and the hybrid hasn't tested any other charge. The valence-band top is the perfect cell's highest level, moved by r²SCAN's step from its k-point to the true top, and the gap of 5.2 eV is HSE06's by our DFT code.", "As the Fermi level rises through the gap, the defect's charge seems to go from +1 to −1. (+1/−1) isn't settled: at a charge of 0, the study in r²SCAN, with self-interaction taken out, traps its electron, and the hybrid binds it less than that study does, and by under 0.6 eV if at all, on a structure from that study. Whatever that state's energy, the charges +1 and −1 cross 4.16 eV above the valence-band top and 1.03 eV below the conduction-band bottom, so the donor level is at least that deep. The charge of −1 may not be stable at all, since the state at a charge of 0 may lie lower.", "Counting from the valence-band top, the study from r²SCAN's energies, in the same gap, has (+1/−1) at 4.03 eV.", "At a charge of +1, it has 7 O at 2.38 to 2.65 Å, where Ca had 6 O at 2.35 to 2.41 Å. At a charge of −1, it has 6 O at 2.30 to 2.63 Å, where Ca had 6 O at 2.35 to 2.41 Å, and lies 0.4 Å off the site, and one O atom has moved 1.2 Å away from the defect's site.", "The 4f electrons of Pm are held in the core, so any band edge, level or trapping that they would bring is left out. At a charge of −1 the extra electrons spread widely from each of the search's usual starting structures that settled in PBEsol, whose conduction band lies too low. So four distorted starting structures were relaxed again at a k-point where that band lies 0.43 eV higher. The lowest structure that kept those electrons localised was relaxed in r²SCAN at the usual k-point, and kept them there too.", "These further numbers aren't settled. A state at a charge of 0 isn't counted, since a carrier is bound less than in r²SCAN with its self-interaction taken out. If it is counted, then by HSE06's own states, at +1, 0 and −1, the metastable (+1/0) lies 0.33 eV below the conduction-band bottom.", "HSE06 often makes so wide a gap too narrow, by a few tenths of an eV or, in the widest, by over 2 eV, so levels may lie further from one edge or both than is given, and one just inside the true gap may be missed."]}, "run_times": {"this_property": ["Our DFT code, r²SCAN single point (38 atoms, 18 k-points): 9 s on 16 vCPUs (AMD EPYC).", "Our DFT code, HSE06 single point with band energies (38 atoms, 12 k-points, bands at 2 k-points): 4.3 min on 16 vCPUs (AMD EPYC).", "Our DFT code, r²SCAN single point with band energies (38 atoms, 48 k-points, bands at 4 k-points): 20 s on 16 vCPUs (AMD EPYC).", "Our DFT code, r²SCAN DFPT Γ-point phonons, permittivity and Born charges with their ground state (38 atoms, 18 k-points, further k-points of its own for the field's response): 2.5 min on 16 vCPUs (AMD EPYC).", "pydefect, finite-size charge corrections, 22 runs: 2 to 5 s each on 4 vCPUs, summing to 71 s.", "Its runs, timed or not, include those on the perfect crystal, and the semilocal search for the defect's structures."]}}